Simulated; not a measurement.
{"formula": "Sc2Pd3In5", "space_group": "Cmc2_1", "property": "relaxed structure and formation energy", "method": {"name": "r²SCAN", "program": "dft", "known_error": "On alloys and other crystals with few anions or none in our tests, it missed measured formation enthalpies by 0.05 eV per atom and volumes by 1.5% on average. Its competing phases and elements may have used any of our builds. Put on one zero, their energies agreed within 0.13 meV per atom in nine of ten, but about one magnetic run in fifty ended in another state."}, "notes": ["The hull is built from a list of measured and predicted phases of these elements, in the same method. Most of those were relaxed by a learned potential and then loosely by DFT, which in a few left the potential's cell as it was.", "In our tests the cohesive energies of 22 transition metals missed by 0.4 eV per atom on average, and a compound carries its elements' errors in proportion.", "The states at the Fermi level are averaged over about 0.1 eV.", "A label such as Sc1 counts that element's sites, in the structure's order.", "The formation energy is relative to hcp Sc (ferromagnetic in r²SCAN, unlike the real metal; the moments lower that metal by about 40 meV per Sc atom), fcc Pd (ferromagnetic in r²SCAN, unlike the real metal; the moments lower that metal by about 10 meV per Pd atom) and tetragonal In.", "Our list of phases has no other structure of this formula, so none was compared."], "values": {"formation_energy_eV_per_atom": -0.607, "energy_above_hull_meV_per_atom": 60, "cohesive_energy_eV_per_atom": 3.84, "band_gap_eV": 0.0, "states_at_fermi_level_per_eV_per_atom": 0.49, "unenhanced_sommerfeld_coefficient_mJ_per_K2_per_mol_of_atoms": 1.15, "density_g_per_cm3": 8.01, "volume_Å3_per_atom": 20.39, "magnetic_order": "none", "dimensions_of_bonding": 3, "is_polar": true, "nearest_neighbours_Å": {"Pd–In": 2.64, "Sc–Pd": 2.83}, "neighbours": {"Sc1": "5 Pd (1 at 2.83, 2 at 2.97 and 2 at 3.22 Å) and 8 In at 3.20 to 3.42 Å", "Sc2": "4 Pd (2 at 3.01 and 2 at 3.38 Å) and 10 In at 3.07 to 3.48 Å", "Pd1": "6 In at 2.71 to 2.89 Å and 3 Sc (1 at 2.83 and 2 at 3.01 Å)", "Pd2": "7 In at 2.69 to 2.79 Å and 2 Sc at 3.38 Å", "Pd3": "5 In (1 at 2.64, 3 at 2.71 and 1 at 2.78 Å) and 4 Sc (2 at 2.97 and 2 at 3.22 Å)", "In1": "3 Pd (2 at 2.71 and 1 at 2.77 Å), 5 In (1 at 2.92, 2 at 3.18 and 2 at 3.39 Å) and 4 Sc (1 at 3.23, 1 at 3.29 and 2 at 3.48 Å)", "In2": "4 Pd (1 at 2.69, 1 at 2.71 and 2 at 2.72 Å), 5 In (1 at 3.01, 2 at 3.21 and 2 at 3.24 Å) and 3 Sc (2 at 3.11 and 1 at 3.39 Å)", "In3": "3 Pd at 2.71 Å, 4 In (1 at 2.92, 1 at 3.01 and 2 at 3.21 Å) and 3 Sc (2 at 3.07 and 1 at 3.43 Å)", "In4": "4 Pd (1 at 2.71, 1 at 2.79 and 2 at 2.89 Å), 5 In (1 at 3.13, 2 at 3.24 and 2 at 3.39 Å) and 3 Sc (1 at 3.25 and 2 at 3.42 Å)", "In5": "4 Pd (1 at 2.64, 2 at 2.75 and 1 at 2.78 Å), 3 In (1 at 3.13 and 2 at 3.18 Å) and 5 Sc (2 at 3.20, 1 at 3.25 and 2 at 3.34 Å)"}, "shortest_distances_of_other_pairs_Å": {"Sc–Sc": 3.72}, "lowest_mixture_of_other_formulas": [{"formula": "ScPdIn2", "space_group": "I4mm", "share_of_atoms": 0.72, "formation_energy_eV_per_atom": -0.673, "structure_is_by_analogy": true}, {"formula": "Pd2In3", "space_group": "P-3m1", "share_of_atoms": 0.2, "formation_energy_eV_per_atom": -0.556, "structure_is_from": "the Materials Project"}, {"formula": "ScPd2In", "space_group": "Fm-3m", "share_of_atoms": 0.08, "formation_energy_eV_per_atom": -0.882, "structure_is_from": "the Materials Project"}], "energy_above_that_mixture_meV_per_atom": 60}, "structure": {"cell": {"a": 4.402, "b": 26.256, "c": 7.057}, "sites": [["Sc", "4a", 0, 0.0227, 0], ["Sc", "4a", 0, 0.3231, 0.114], ["Pd", "4a", 0, 0.1104, 0.7664], ["Pd", "4a", 0, 0.2746, 0.6196], ["Pd", "4a", 0, 0.4574, 0.7721], ["In", "4a", 0, 0.0958, 0.3782], ["In", "4a", 0, 0.2067, 0.9049], ["In", "4a", 0, 0.2063, 0.3311], ["In", "4a", 0, 0.3778, 0.5271], ["In", "4a", 0, 0.4462, 0.1641]], "relaxed_in": "r²SCAN", "before_relaxation": {"source": "a guess, made by putting other elements into a known structure and scaling its cell", "space_group": "Cmc2_1", "cell": {"a": 4.426, "b": 26.197, "c": 7.076}, "sites": [["Sc", "4a", 0, 0.021, 0], ["Sc", "4a", 0, 0.3251, 0.0693], ["Pd", "4a", 0, 0.1088, 0.7554], ["Pd", "4a", 0, 0.2732, 0.575], ["Pd", "4a", 0, 0.455, 0.7779], ["In", "4a", 0, 0.0983, 0.3681], ["In", "4a", 0, 0.2068, 0.8654], ["In", "4a", 0, 0.208, 0.2805], ["In", "4a", 0, 0.3761, 0.5207], ["In", "4a", 0, 0.447, 0.1696]]}}, "notes_on_the_results": {"notes": ["DFT reaches this structure both by itself and after a learned potential has taken the relaxation's first steps. No distortion of lower symmetry was looked for, except any that an order of spins or orbitals brings, so the crystal may be unstable against one.", "No lower state came from starting with parallel or opposed spins."]}, "run_times": {"relaxation_and_ground_state": ["The learned potential PET-MAD, first guess at the structure, which DFT may not use (20 atoms): 12 s on 4 vCPUs (Intel Xeon).", "r²SCAN single point, 5 runs (20 atoms): from 54 s (20 k-points, spin-polarised) to 84 s (36 k-points, spin-polarised) on 4 vCPUs (Intel Xeon), summing to 5.5 min.", "r²SCAN single point, 9 runs: from 23 s (20 atoms, 80 k-points, spin-polarised, light settings) to 1.9 min (40 atoms, 50 k-points, spin-polarised, light settings) on 16 vCPUs (Intel Xeon), summing to 7.8 min.", "r²SCAN relaxation, 2 runs (20 atoms, 5 steps): 25 s (40 k-points) and 71 s (135 k-points) on 16 vCPUs (Intel Xeon).", "r²SCAN single point with band energies (20 atoms, 120 k-points, bands at 123 k-points): 75 s on 16 vCPUs (Intel Xeon).", "Together these used 3.2 vCPU-hours."]}}